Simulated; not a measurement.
{"formula": "MoSeS", "space_group": "R3m", "property": "infrared spectrum", "method": {"name": "r²SCAN+rVV10, from the harmonic vibrations at Γ and the Born charges, with the response to a field in r²SCAN", "program": "dft", "known_error": "In our tests of r²SCAN on 200 measured infrared and Raman lines of 41 crystals, half of the frequencies were within 1.6% and nine in ten within 7%, soft ones worst, but no intensity was compared with a measurement."}, "notes": ["By symmetry, the optical modes are 2A1 + 2E, seen in both Raman and infrared spectra.", "Only a few kinds of bond are examined in naming a mode's motion, so it may also stretch others.", "The lines are at their harmonic, transverse frequencies. Stability away from Γ wasn't calculated. Intensities are areas, averaged over directions and for a mole of the formula as it's written. A relative one has the largest as 100. Brackets give the direction of the field that is absorbed. Only the main shares of the kinetic energy are given."], "caution": "The crystal's structure or ground state is in some doubt; see the notes after the results.", "values": {"infrared_active_lines": 4, "strongest_line_cm-1": 353, "its_intensity_km_per_mol": 41.5, "total_intensity_km_per_mol": 68.8, "highest_polar_longitudinal_frequency_cm-1": 441, "lines": [{"frequency_cm-1": 209, "symmetry": "E (⊥ c)", "relative_intensity": 45, "raman_active": true, "kinetic_energy": "Se 58%, S 27%, Mo 15%"}, {"frequency_cm-1": 298, "symmetry": "A1 (∥ c)", "relative_intensity": 12, "raman_active": true, "kinetic_energy": "Se 61%, Mo 21%, S 18%", "motion": "stretches Mo–Se"}, {"frequency_cm-1": 353, "symmetry": "E (⊥ c)", "relative_intensity": 100, "raman_active": true, "kinetic_energy": "S 58%, Mo 38%", "motion": "stretches Mo–S"}, {"frequency_cm-1": 440, "symmetry": "A1 (∥ c)", "relative_intensity": 8, "raman_active": true, "kinetic_energy": "S 67%, Mo 32%", "motion": "stretches Mo–S"}]}, "structure": {"cell": {"a": 3.241, "c": 19.07}, "sites": [["Mo", "3a", 0, 0, 0], ["Se", "3a", 0, 0, 0.2447], ["S", "3a", 0, 0, 0.4131]], "relaxed_in": "r²SCAN+rVV10", "starting_structure": "a calculated one from the Open Quantum Materials Database"}, "ground_state": {"method": "r²SCAN+rVV10", "program": "dft", "energy_above_hull_meV_per_atom": 7, "magnetic_order": "none"}, "notes_on_the_results": {"notes": ["The Born charges, as means over directions and each element's atoms, are −1.06 for Mo, 0.80 for Se and 0.26 for S. A line's dipole needn't follow from the mean Born charges, since their principal values run from −1.26 to −0.66 for Mo.", "The remaining notes are on the crystal's structure and ground state.", "At its size, the gap in r²SCAN+rVV10 is typically 20 to 40% too narrow, by our tests, and can be under half the real one."]}, "run_times": {"this_property": ["r²SCAN+rVV10 finite-difference Γ-point phonons with their ground state (3 atoms, 338 k-points): 22 s on 4 vCPUs (AMD EPYC).", "r²SCAN DFPT permittivity and Born charges with their ground state (3 atoms, 338 k-points, further k-points of its own for the field's response): 16 s on 4 vCPUs (AMD EPYC).", "Together these used 2.5 vCPU-minutes."]}}